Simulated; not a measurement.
{"material": "Rh(001) on HfSiO₄(100) (zircon structure)", "family": "metal films on oxides and halides", "design": {"metal": "Rh(001)", "substrate": "HfSiO4(100)"}, "interface": "Rh(001) on HfSiO₄(100) (zircon structure)", "metal_structure": "fcc", "model": "A clean film on a clean face, at 0 K. It is strained to a common cell with at least six of its atoms to a layer, and never to a smaller one or a multiple of that, even where the two lattices match, so it usually meets the face at many different sites. The work of adhesion is the work to part them, or twice the metal's surface energy if that is less. The contact angle follows from it by the Young–Dupré equation.", "method": "r²SCAN+rVV10 with PAW at 450 eV, in the DFT code. The learned potential PET-MAD searched for the face's reconstruction and the film's placing, and DFT relaxed the lowest that it found, with the ceramic's lower half held and the film's outer layers rigid. There is no dipole correction. Each material's crystal and surface energy, and an insulator's band edges, were calculated once beforehand, and aren't among this design's timed runs.", "check_against_measurements": {"summary": "The work of adhesion was compared with published wetting, mostly read at second hand (Harding 1970, Ogino 1973, Li 1992, Gladkikh 2015, and others). Nearly all is of liquid drops, whose works were divided by 0.78, the median ratio of the liquids' measured tensions to the calculated surface energies. On 46 pairs, changes were 0.73 J/m² off, against 0.84 for predicting none, but changes of substrate alone were no better than predicting none, and Fe, Co and Ni on silica came out about 1 J/m² too low. So the least change is supported only for a change of metal. A single contact angle, fitted to all pairs, does better, at 0.60. Pairs that reacted in the laboratory were left out, though some are allowed here, such as Ti on MgO. The angle was not scored, and the height and the barrier are unchecked. Three pairs that were found later, on Y₂O₃ and BaTiO₃, were missed by 0.4 to 0.6 J/m², and leave those figures nearly as they are. Only 16 of the listed crystals were compared, so the rest are unchecked, as are films of Sb, Bi and compounds.", "properties": {"work of adhesion": {"bar": "missed, with an error in a change of 0.73 J/m² where at most 0.45 was allowed, and 73% of signs right where 80% were needed", "least_change_taken_as_resolved": "0.8 J/m²"}}, "failed": {"a work of adhesion's change between two substrates": "an error in a change of 0.68 J/m², against a bar of 0.45 and 0.60 for predicting no change"}}, "work_of_adhesion_J_per_m2": 1.24, "work_to_part_J_per_m2": 1.24, "work_to_part_before_sides_relax_J_per_m2": 1.52, "work_to_part_by_PET_MAD_J_per_m2": 0.64, "given_back_as_sides_relax_J_per_m2": {"film": 0.03, "ceramic": 0.25}, "contact_angle_degrees": 127, "metal_surface_energy_J_per_m2": 3.08, "ceramic_surface_energy_mean_of_both_faces_J_per_m2": 1.37, "first_layer_above_highest_ceramic_atom_angstrom": 1.92, "first_layer_to_nearest_ceramic_atom": {"Rh–O": {"least_angstrom": 2.03, "mean_angstrom": 2.71, "film_atoms": 17, "film_atoms_near_the_least": 6, "near_means_within_angstrom": 0.35}, "Rh–Hf": {"least_angstrom": 3.3, "mean_angstrom": 3.55, "film_atoms": 17, "film_atoms_near_the_least": 12, "near_means_within_angstrom": 0.35}, "Rh–Si": {"least_angstrom": 3.37, "mean_angstrom": 3.55, "film_atoms": 17, "film_atoms_near_the_least": 15, "near_means_within_angstrom": 0.35}}, "in_the_top_angstrom_of_a_cell_of_the_bare_face": "2 O", "area_angstrom2": 117.5, "film_principal_strains": [0.0145, -0.0506], "angle_as_laid_between_film_shortest_in_plane_bond_and_face_shortest_repeat_degrees": 25.3, "k_mesh": [4, 2, 1], "electron_barrier_with_HSE06_edges_eV": 3.01, "ceramic_HSE06_gap_on_its_mesh_eV": 7.3, "barrier_range_over_the_middle_atoms_eV": 0.4, "barrier_definition": "The bulk's HSE06 conduction edge, lined up on the electrostatic potential at the slab's middle atoms, less the slab's r²SCAN+rVV10 Fermi level. The range is the span of those atoms' line-ups. That span is between single sites of a thin, relaxed slab, and isn't the mean's error. In 173 test designs the innermost atoms alone moved the mean by at most about 0.25 eV.", "bulk_HSE06_and_r2SCAN_edges_seconds_on_16_CPUs": 36, "structure_relaxed_by_PET_MAD": {"cell_angstrom": [[5.964, 0.0, 0.0], [0.0, 19.7, 0.0], [0.0, 0.0, 27.6]], "elements": ["O", "O", "O", "O", "O", "O", "Hf", "Hf", "Hf", "Si", "Si", "Si", "O", "O", "O", "O", "O", "O", "Hf", "Hf", "Hf", "Si", "Si", "Si", "O", "O", "O", "O", "O", "O", "O", "O", "O", "O", "O", "O", "O", "O", "O", "O", "O", "O", "Hf", "Hf", "Hf", "Si", "Si", "Si", "O", "O", "O", "O", "O", "O", "Hf", "Hf", "Hf", "Si", "Si", "Si", "O", "O", "O", "O", "O", "O", "O", "O", "O", "O", "O", "O", "O", "O", "O", "O", "O", "O", "Hf", "Hf", "Hf", "O", "O", "O", "Si", "Si", "Si", "O", "O", "O", "Hf", "Hf", "Hf", "Si", "Si", "Si", "O", "O", "O", "O", "O", "O", "O", "O", "O", "O", "O", "O", "Rh", "Rh", "Rh", "Rh", "Rh", "Rh", "Rh", "Rh", "Rh", "Rh", "Rh", "Rh", "Rh", "Rh", "Rh", "Rh", "Rh", "Rh", "Rh", "Rh", "Rh", "Rh", "Rh", "Rh", "Rh", "Rh", "Rh", "Rh", "Rh", "Rh", "Rh", "Rh", "Rh", "Rh", "Rh", "Rh", "Rh", "Rh", "Rh", "Rh", "Rh", "Rh", "Rh", "Rh", "Rh", "Rh", "Rh", "Rh", "Rh", "Rh", "Rh", "Rh", "Rh", "Rh", "Rh", "Rh", "Rh", "Rh", "Rh", "Rh", "Rh", "Rh", "Rh", "Rh", "Rh", "Rh", "Rh", "Rh"], "positions_angstrom": [[2.48, 1.641, 5.5], [2.48, 8.208, 5.5], [2.48, 14.775, 5.5], [3.483, 4.925, 5.5], [3.483, 11.491, 5.5], [3.483, 18.058, 5.5], [5.156, 4.925, 6.723], [5.156, 11.491, 6.723], [5.156, 18.058, 6.723], [3.689, 1.642, 6.557], [3.689, 8.208, 6.557], [3.689, 14.775, 6.557], [4.838, 2.825, 6.553], [4.838, 9.391, 6.553], [4.838, 15.958, 6.553], [4.838, 0.458, 6.553], [4.838, 7.025, 6.553], [4.838, 13.592, 6.553], [0.808, 1.642, 6.723], [0.808, 8.208, 6.723], [0.808, 14.775, 6.723], [2.274, 4.925, 6.557], [2.274, 11.491, 6.557], [2.274, 18.058, 6.557], [1.126, 6.108, 6.553], [1.126, 12.674, 6.553], [1.126, 19.241, 6.553], [1.126, 3.742, 6.553], [1.126, 10.308, 6.553], [1.126, 16.875, 6.553], [2.705, 1.642, 7.901], [2.705, 8.208, 7.901], [2.705, 14.775, 7.901], [3.259, 4.925, 7.901], [3.259, 11.492, 7.901], [3.259, 18.058, 7.901], [5.618, 4.925, 8.747], [5.618, 11.492, 8.747], [5.618, 18.058, 8.747], [0.346, 1.642, 8.747], [0.346, 8.208, 8.747], [0.346, 14.775, 8.747], [2.237, 1.642, 9.956], [2.237, 8.208, 9.956], [2.237, 14.775, 9.956], [0.746, 4.925, 9.956], [0.746, 11.492, 9.956], [0.746, 18.058, 9.956], [1.82, 6.139, 9.956], [1.82, 12.706, 9.956], [1.82, 19.272, 9.956], [1.82, 3.711, 9.956], [1.82, 10.277, 9.956], [1.82, 16.844, 9.956], [3.728, 4.925, 9.956], [3.728, 11.492, 9.956], [3.728, 18.058, 9.956], [5.219, 1.642, 9.956], [5.219, 8.208, 9.956], [5.219, 14.775, 9.956], [4.144, 2.856, 9.956], [4.144, 9.423, 9.956], [4.144, 15.989, 9.956], [4.144, 0.427, 9.956], [4.144, 6.994, 9.956], [4.144, 13.56, 9.956], [5.643, 4.922, 11.193], [5.647, 11.496, 11.199], [5.642, 18.056, 11.195], [0.322, 1.648, 11.194], [0.322, 8.213, 11.197], [0.318, 14.775, 11.2], [2.668, 1.654, 12.024], [2.659, 8.23, 12.044], [2.667, 14.768, 12.053], [3.301, 4.916, 12.026], [3.303, 11.5, 12.056], [3.309, 18.043, 12.043], [5.228, 4.93, 13.224], [5.228, 11.493, 13.238], [5.227, 18.074, 13.238], [4.821, 2.847, 13.304], [4.817, 9.406, 13.302], [4.814, 15.992, 13.314], [3.717, 1.648, 13.267], [3.714, 8.201, 13.283], [3.707, 14.792, 13.312], [4.821, 0.449, 13.26], [4.823, 7.006, 13.258], [4.811, 13.585, 13.318], [0.742, 1.642, 13.225], [0.743, 8.197, 13.242], [0.745, 14.78, 13.24], [2.254, 4.923, 13.271], [2.266, 11.479, 13.318], [2.256, 18.07, 13.285], [1.151, 6.123, 13.264], [1.163, 12.688, 13.32], [1.147, 19.266, 13.256], [1.146, 3.726, 13.3], [1.157, 10.281, 13.314], [1.152, 16.868, 13.299], [2.547, 1.639, 14.378], [2.566, 8.14, 14.427], [2.536, 14.819, 14.434], [3.424, 4.93, 14.382], [3.439, 11.465, 14.438], [3.406, 18.135, 14.425], [4.091, 10.799, 16.357], [1.581, 9.697, 16.426], [5.196, 8.498, 16.368], [3.026, 13.146, 16.463], [6.469, 11.982, 16.352], [4.458, 16.59, 16.426], [1.948, 15.488, 16.357], [5.531, 14.306, 16.347], [3.394, 18.933, 16.389], [0.844, 17.791, 16.376], [4.827, 22.399, 16.41], [2.298, 21.268, 16.397], [5.838, 20.098, 16.324], [3.746, 24.724, 16.393], [1.211, 23.59, 16.415], [2.654, 27.059, 16.392], [6.164, 25.892, 16.323], [5.793, 10.252, 18.247], [3.373, 9.099, 18.282], [0.91, 7.939, 18.303], [4.772, 12.57, 18.301], [2.306, 11.41, 18.29], [6.201, 16.035, 18.248], [3.724, 14.876, 18.291], [1.26, 13.717, 18.299], [5.121, 18.348, 18.304], [2.658, 17.189, 18.279], [6.533, 21.832, 18.29], [4.059, 20.652, 18.254], [1.617, 19.517, 18.261], [5.461, 24.156, 18.289], [3.016, 22.995, 18.282], [4.414, 26.47, 18.26], [1.971, 25.335, 18.256], [4.069, 10.826, 20.206], [1.613, 9.668, 20.206], [5.121, 8.509, 20.206], [3.016, 13.144, 20.206], [6.525, 11.985, 20.206], [4.42, 16.621, 20.206], [1.964, 15.462, 20.206], [5.472, 14.303, 20.206], [3.367, 18.938, 20.206], [0.911, 17.779, 20.206], [4.77, 22.415, 20.206], [2.315, 21.256, 20.206], [5.823, 20.097, 20.206], [3.718, 24.732, 20.206], [1.262, 23.573, 20.206], [2.666, 27.05, 20.206], [6.174, 25.891, 20.206], [5.823, 10.247, 22.1], [3.367, 9.088, 22.1], [0.911, 7.93, 22.1], [4.77, 12.565, 22.1], [2.315, 11.406, 22.1], [6.174, 16.041, 22.1], [3.718, 14.882, 22.1], [1.262, 13.724, 22.1], [5.121, 18.359, 22.1], [2.666, 17.2, 22.1], [6.525, 21.835, 22.1], [4.069, 20.676, 22.1], [1.613, 19.518, 22.1], [5.472, 24.153, 22.1], [3.016, 22.994, 22.1], [4.42, 26.47, 22.1], [1.964, 25.312, 22.1]]}, "structure_relaxed_by_DFT": {"cell_angstrom": [[5.964, 0.0, 0.0], [0.0, 19.7, 0.0], [0.0, 0.0, 27.6]], "elements": ["O", "O", "O", "O", "O", "O", "Hf", "Hf", "Hf", "Si", "Si", "Si", "O", "O", "O", "O", "O", "O", "Hf", "Hf", "Hf", "Si", "Si", "Si", "O", "O", "O", "O", "O", "O", "O", "O", "O", "O", "O", "O", "O", "O", "O", "O", "O", "O", "Hf", "Hf", "Hf", "Si", "Si", "Si", "O", "O", "O", "O", "O", "O", "Hf", "Hf", "Hf", "Si", "Si", "Si", "O", "O", "O", "O", "O", "O", "O", "O", "O", "O", "O", "O", "O", "O", "O", "O", "O", "O", "Hf", "Hf", "Hf", "O", "O", "O", "Si", "Si", "Si", "O", "O", "O", "Hf", "Hf", "Hf", "Si", "Si", "Si", "O", "O", "O", "O", "O", "O", "O", "O", "O", "O", "O", "O", "Rh", "Rh", "Rh", "Rh", "Rh", "Rh", "Rh", "Rh", "Rh", "Rh", "Rh", "Rh", "Rh", "Rh", "Rh", "Rh", "Rh", "Rh", "Rh", "Rh", "Rh", "Rh", "Rh", "Rh", "Rh", "Rh", "Rh", "Rh", "Rh", "Rh", "Rh", "Rh", "Rh", "Rh", "Rh", "Rh", "Rh", "Rh", "Rh", "Rh", "Rh", "Rh", "Rh", "Rh", "Rh", "Rh", "Rh", "Rh", "Rh", "Rh", "Rh", "Rh", "Rh", "Rh", "Rh", "Rh", "Rh", "Rh", "Rh", "Rh", "Rh", "Rh", "Rh", "Rh", "Rh", "Rh", "Rh", "Rh"], "positions_angstrom": [[2.48, 1.641, 5.5], [2.48, 8.208, 5.5], [2.48, 14.775, 5.5], [3.483, 4.925, 5.5], [3.483, 11.491, 5.5], [3.483, 18.058, 5.5], [5.156, 4.925, 6.723], [5.156, 11.491, 6.723], [5.156, 18.058, 6.723], [3.689, 1.642, 6.557], [3.689, 8.208, 6.557], [3.689, 14.775, 6.557], [4.838, 2.825, 6.553], [4.838, 9.391, 6.553], [4.838, 15.958, 6.553], [4.838, 0.458, 6.553], [4.838, 7.025, 6.553], [4.838, 13.592, 6.553], [0.808, 1.642, 6.723], [0.808, 8.208, 6.723], [0.808, 14.775, 6.723], [2.274, 4.925, 6.557], [2.274, 11.491, 6.557], [2.274, 18.058, 6.557], [1.126, 6.108, 6.553], [1.126, 12.674, 6.553], [1.126, 19.241, 6.553], [1.126, 3.742, 6.553], [1.126, 10.308, 6.553], [1.126, 16.875, 6.553], [2.705, 1.642, 7.901], [2.705, 8.208, 7.901], [2.705, 14.775, 7.901], [3.259, 4.925, 7.901], [3.259, 11.492, 7.901], [3.259, 18.058, 7.901], [5.618, 4.925, 8.747], [5.618, 11.492, 8.747], [5.618, 18.058, 8.747], [0.346, 1.642, 8.747], [0.346, 8.208, 8.747], [0.346, 14.775, 8.747], [2.237, 1.642, 9.956], [2.237, 8.208, 9.956], [2.237, 14.775, 9.956], [0.746, 4.925, 9.956], [0.746, 11.492, 9.956], [0.746, 18.058, 9.956], [1.82, 6.139, 9.956], [1.82, 12.706, 9.956], [1.82, 19.272, 9.956], [1.82, 3.711, 9.956], [1.82, 10.277, 9.956], [1.82, 16.844, 9.956], [3.728, 4.925, 9.956], [3.728, 11.492, 9.956], [3.728, 18.058, 9.956], [5.219, 1.642, 9.956], [5.219, 8.208, 9.956], [5.219, 14.775, 9.956], [4.144, 2.856, 9.956], [4.144, 9.423, 9.956], [4.144, 15.989, 9.956], [4.144, 0.427, 9.956], [4.144, 6.994, 9.956], [4.144, 13.56, 9.956], [5.633, 4.92, 11.176], [5.637, 11.489, 11.18], [5.636, 18.052, 11.177], [0.332, 1.648, 11.175], [0.329, 8.214, 11.177], [0.328, 14.778, 11.18], [2.674, 1.661, 11.987], [2.652, 8.229, 12.011], [2.665, 14.782, 12.019], [3.292, 4.908, 11.988], [3.302, 11.487, 12.019], [3.314, 18.037, 12.01], [5.215, 4.936, 13.229], [5.225, 11.499, 13.249], [5.238, 18.067, 13.239], [4.821, 2.848, 13.271], [4.801, 9.418, 13.254], [4.81, 15.993, 13.273], [3.731, 1.641, 13.222], [3.708, 8.209, 13.248], [3.718, 14.783, 13.261], [4.822, 0.437, 13.204], [4.803, 7.006, 13.206], [4.811, 13.575, 13.24], [0.751, 1.634, 13.23], [0.729, 8.203, 13.242], [0.746, 14.769, 13.254], [2.237, 4.928, 13.226], [2.254, 11.485, 13.266], [2.261, 18.062, 13.25], [1.146, 6.133, 13.21], [1.16, 12.693, 13.246], [1.164, 19.263, 13.205], [1.146, 3.722, 13.273], [1.16, 10.277, 13.275], [1.17, 16.85, 13.262], [2.56, 1.628, 14.33], [2.552, 8.172, 14.393], [2.562, 14.743, 14.407], [3.409, 4.941, 14.333], [3.415, 11.523, 14.407], [3.421, 18.108, 14.39], [4.106, 10.792, 16.285], [1.572, 9.681, 16.348], [5.181, 8.494, 16.316], [3.018, 13.145, 16.361], [6.469, 11.983, 16.303], [4.458, 16.605, 16.348], [1.925, 15.496, 16.291], [5.526, 14.306, 16.299], [3.361, 18.947, 16.333], [0.848, 17.792, 16.321], [4.807, 22.409, 16.362], [2.287, 21.266, 16.34], [5.835, 20.107, 16.306], [3.748, 24.721, 16.336], [1.223, 23.576, 16.366], [2.672, 27.038, 16.335], [6.162, 25.88, 16.307], [5.812, 10.254, 18.197], [3.372, 9.097, 18.216], [0.906, 7.928, 18.237], [4.764, 12.572, 18.229], [2.309, 11.407, 18.216], [6.18, 16.033, 18.2], [3.72, 14.878, 18.217], [1.264, 13.714, 18.23], [5.122, 18.358, 18.239], [2.658, 17.188, 18.216], [6.521, 21.828, 18.237], [4.061, 20.662, 18.207], [1.618, 19.511, 18.216], [5.472, 24.158, 18.236], [3.016, 22.993, 18.227], [4.411, 26.474, 18.214], [1.968, 25.323, 18.209], [4.067, 10.825, 20.153], [1.611, 9.666, 20.153], [5.12, 8.508, 20.153], [3.015, 13.143, 20.153], [6.523, 11.984, 20.153], [4.418, 16.619, 20.153], [1.962, 15.46, 20.153], [5.471, 14.302, 20.153], [3.366, 18.937, 20.153], [0.91, 17.778, 20.153], [4.769, 22.413, 20.153], [2.313, 21.255, 20.153], [5.821, 20.096, 20.153], [3.716, 24.731, 20.153], [1.261, 23.572, 20.153], [2.664, 27.049, 20.153], [6.172, 25.89, 20.153], [5.821, 10.246, 22.047], [3.366, 9.087, 22.047], [0.91, 7.928, 22.047], [4.769, 12.564, 22.047], [2.313, 11.405, 22.047], [6.172, 16.04, 22.047], [3.716, 14.881, 22.047], [1.26, 13.722, 22.047], [5.12, 18.358, 22.047], [2.664, 17.199, 22.047], [6.523, 21.834, 22.047], [4.067, 20.675, 22.047], [1.611, 19.516, 22.047], [5.47, 24.152, 22.047], [3.015, 22.993, 22.047], [4.418, 26.469, 22.047], [1.962, 25.31, 22.047]]}, "run_times": ["search of a film's placings with PET-MAD (176 atoms): 176 s on 16 vCPUs (AMD EPYC).", "r²SCAN+rVV10 relaxation of a slab, 5 runs (68 to 176 atoms): 49 to 816 s each on 16 vCPUs (AMD EPYC).", "r²SCAN+rVV10 levels of a slab (176 atoms): 177 s on 16 vCPUs (AMD EPYC)."]}